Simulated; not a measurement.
{"formula": "Ba3NbO6", "space_group": "P1", "property": "lattice thermal conductivity", "of": {"temperature_K": 300}, "method": {"name": "harmonic phonons by finite displacements in r²SCAN", "program": "Our DFT code for the forces and phonopy 4.13 for the interpolation, with our own scripts for the force constants and sums", "known_error": "In our tests of r²SCAN, 11 of 136 crystals with a measured structure had an imaginary mode, and in 7 crystals whose lowest mode was at 20i to 73i cm⁻¹, VASP's lay within 9 cm⁻¹ of it."}, "notes": ["Wavevectors q are in the reciprocal axes of the conventional cell.", "The remaining notes are on the crystal's structure and ground state.", "Where the moments lie on non-metals, the gap in r²SCAN can be far narrower than a hybrid functional's.", "r²SCAN can choose the wrong magnetic order, or give one to a crystal that really has none."], "caution": "Some of these results are doubtful; see the notes after them.", "values": {"conductivity_W_per_m_K": null}, "structure": {"cell": {"a": 6.105, "b": 6.125, "c": 6.422, "alpha": 61.35, "beta": 61.5, "gamma": 61.22}, "sites": [["Ba", "1a", 0, 0, 0], ["Ba", "1a", 0.2155, 0.2688, 0.2811], ["Ba", "1a", 0.4578, 0.5027, 0.5597], ["Nb", "1a", 0.7297, 0.7628, 0.754], ["O", "1a", 0.4335, 0.9141, 0.6162], ["O", "1a", 0.4518, 0.6162, 0.1041], ["O", "1a", 0.5121, 0.0171, 0.9593], ["O", "1a", 0.8624, 0.4571, 0.6536], ["O", "1a", 0.9048, -0.0029, 0.4729], ["O", "1a", 0.9976, 0.594, 0.9234]], "relaxed_in": "r²SCAN", "starting_structure": "a calculated one from the Alexandria database"}, "ground_state": {"method": "r²SCAN", "program": "our DFT code", "energy_above_hull_meV_per_atom": 93, "magnetic_order": "ferromagnetic", "kind_of_order_is_decided_in_this_method": false}, "notes_on_the_results": {"notes": ["No conductivity was calculated, since the Boltzmann equation needs every phonon to be real.", "There are imaginary modes at 2 of the 8 wavevectors that were calculated. The lowest calculated mode is 12i cm⁻¹ at q = (1/2, 1/2, 1/2). It has 72% of its kinetic energy on Ba and 27% on O. O moves furthest. So the crystal would probably distort at 0 K, unless zero-point motion prevents it. Heat can make such a structure stable, which harmonic phonons can't show.", "The remaining notes are on the crystal's structure and ground state.", "The magnetic order is undecided, since the lowest states are too close to rank with confidence.", "The gap depends on the order: in r²SCAN and on the same k-points, another state, with opposed spins and no net moment, has a gap that is 0.05 eV wider."]}, "run_times": {"this_property": ["Our DFT code, r²SCAN single point, 280 runs (spin-polarised): from 14 s (10 atoms, 192 k-points) to 87 s (20 atoms, 96 k-points) on 16 vCPUs (AMD EPYC), summing to 2.6 h.", "Our DFT code, PBEsol single point (10 atoms, 60 k-points, spin-polarised): 19 s on 4 vCPUs (AMD EPYC).", "Our DFT code, PBEsol single point (10 atoms, 6×6×6 k-mesh, spin-polarised): 19 s on 16 vCPUs (AMD EPYC).", "Our DFT code, PBEsol relaxation (10 atoms, 5×5×5 k-mesh, spin-polarised, 9 steps): 35 s on 16 vCPUs (AMD EPYC).", "Our DFT code, PBEsol single point with band energies, 2 runs (10 atoms, 6×6×6 k-mesh, spin-polarised): 25 s (bands at 74 k-points) and 41 s (bands at 422 k-points) on 16 vCPUs (AMD EPYC).", "Our DFT code, PBEsol DFPT permittivity and Born charges with their ground state (10 atoms, 6×6×6 k-mesh, 6×6×6 k-mesh for the field's response in a reduced basis, 800-point k-mesh for the sum of the electric susceptibility, spin-polarised): 3.4 min on 16 vCPUs (AMD EPYC).", "phonopy, phonon spectrum and thermal properties from given force constants (10 atoms): 5 s on 4 vCPUs (AMD EPYC).", "phonopy, phonon density of states from given force constants (10 atoms): 3 s on 4 vCPUs (AMD EPYC).", "Together these used 44 vCPU-hours."]}}